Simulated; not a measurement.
{"formula": "CsMo2O3(PO4)2", "space_group": "P2_1/c", "property": "altermagnetism and spin splitting", "method": {"name": "r²SCAN+U (U = 2.7 eV on Mo)", "program": "dft", "known_error": "Its classing of a given order agreed with a second analysis for all 137 antiferromagnets in our tests, so it is as sure as the calculated order and structure."}, "notes": ["The remaining notes are on the crystal's structure and ground state.", "The gap in r²SCAN+U may be too narrow, but a U on Mo or W can also open a gap in a crystal that is really a metal.", "r²SCAN+U can choose the wrong magnetic order, or give one to a crystal that really has none.", "A U can give moments to a compound with one d electron that really has none, as it does the metal SrVO₃, and VO₂, whose ions really pair."], "structure": {"cell": {"a": 10.187, "b": 8.762, "c": 11.586, "beta": 104.15}, "sites": [["Cs", "4e", 0.0933, 0.232, 0.0726], ["Mo", "4e", 0.1977, 0.728, 0.2249], ["Mo", "4e", 0.382, 0.2424, 0.8867], ["P", "4e", 0.2954, 0.5844, 0.9888], ["P", "4e", 0.4781, 0.0788, 0.1655], ["O", "4e", 0.0504, 0.6381, 0.2258], ["O", "4e", 0.1594, 0.6138, 0.6381], ["O", "4e", 0.2086, 0.6718, 0.8797], ["O", "4e", 0.2174, 0.5972, 0.0874], ["O", "4e", 0.2346, 0.1566, 0.8214], ["O", "4e", 0.2948, 0.0855, 0.4602], ["O", "4e", 0.384, 0.6606, 0.2991], ["O", "4e", 0.3891, 0.1199, 0.25], ["O", "4e", 0.403, 0.124, 0.0401], ["O", "4e", 0.4347, 0.6525, 0.026], ["O", "4e", 0.4997, 0.5941, 0.6745]], "relaxed_in": "r²SCAN+U (U = 2.7 eV on Mo)", "starting_structure": "a measured one from the Crystallography Open Database"}, "values": {"is_altermagnet": false, "largest_spin_moment_within_a_sphere_μB": 0.43, "best_other_order_less_best_altermagnet_meV_per_magnetic_atom": -3.1}, "ground_state": {"method": "r²SCAN+U", "program": "dft", "energy_above_hull_meV_per_atom": 0, "magnetic_order": "antiferromagnetic"}, "notes_on_the_results": {"notes": ["In the calculated order, spins are opposed in all of the Mo2–Mo2 pairs at 5.26 Å and in all at 5.47 Å. An element's sites are numbered as they come in the structure. The real crystal's pattern can be another.", "It isn't an altermagnet, since an inversion takes one spin's atoms to the other's, which makes the two spins' bands the same at every k-point. Of the orders that were searched, the best altermagnet lies 3.1 meV per magnetic atom higher. That compares the best order of each sort on the structure and k-points of the search's rougher runs, and so leaves out what each gains by relaxing."]}}